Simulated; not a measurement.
{"formula": "LuTaO4", "space_group": "C2/c", "property": "doping limits", "method": {"name": "r²SCAN supercells of the charged native defects, at one k-point, corrected for their size, and set against HSE06's band edges", "program": "VASP 6.6.1, with our DFT code for the band edges and the permittivity, and pydefect 0.10.1 for the correction", "known_error": "Where two crystals' limits differed by 0.75 eV or more, the one with the lower value had reached the higher measured carrier density in 26 of 26 p-type pairs, mostly against three oxides, and 36 of 47 n-type ones, and in wide gaps the limits can be too hopeful by 0.7 eV or more."}, "notes": ["The limits are from vacancies of Lu, Ta and O; the vacancy of a whole TaO₄ ion; interstitial Lu, Ta and O; the antisites O on Lu, O on Ta, Lu on O, Ta on O, Ta on Lu and Lu on Ta. Net charges are in brackets, with any spin. With its electrons paired, each is taken at its usual charges, or, if it has none, at growing charges of both signs, up to one that is too great for it, and beyond 4 only as far as its ions' full charges lead. Unpaired electrons are tried where one of those states has a level for them. A listed state needn't be the defect's stable one anywhere in the gap, and at a high charge may include carriers that the host traps beside it. No molecular ion was calculated as an interstitial. The supercell has 60 atoms, and its images lie 9.7 Å apart. There, at one mean-value k-point, away from Γ, VASP relaxed 96 defect structures with PBEsol, and then, with r²SCAN, each defect's best at each charge that it held. A relaxation stops, often at its first step in the second functional, once it is predicted to gain under 4 meV more in the first or 8 meV in the second, and that gain is counted. One that runs out of steps may have up to 50 meV left. The size correction (after Kumagai and Oba) uses a static permittivity of 14 to 29 by axis.", "A limit is the Fermi level at which the first of these native defects costs nothing, and says nothing of whether a dopant dissolves or is shallow.", "The remaining notes are on the crystal's structure and ground state.", "In a wide-gap oxide of Ti, V, Nb, Ta, Mo or W, the gap in r²SCAN is typically 0 to 15% below the measured edge of absorption, by our tests."], "caution": "Some of these results are doubtful; see the notes after them.", "structure": {"cell": {"a": 6.918, "b": 10.831, "c": 5.025, "beta": 131.04}, "sites": [["Lu", "4e", 0, 0.1314, 0.25], ["Ta", "4e", 0, 0.6033, 0.25], ["O", "8f", 0.1612, 0.2887, 0.6608], ["O", "8f", 0.246, 0.4684, 0.2173]], "relaxed_in": "r²SCAN", "starting_structure": "a calculated one from the Materials Project"}, "values": {"host_band_gap_eV": 5.72, "p_type_limit_above_valence_band_eV": 1.28, "n_type_limit_below_conduction_band_eV": 0.57, "growth_for_these_limits": "the best for each doping", "are_only_lower_bounds": true}, "ground_state": {"method": "r²SCAN", "program": "our DFT code", "energy_above_hull_meV_per_atom": 0, "magnetic_order": "none"}, "notes_on_the_results": {"notes": ["Aligned by the mean electrostatic potential, HSE06's valence-band top lies 0.74 eV below r²SCAN's, and its conduction-band bottom 0.37 eV above r²SCAN's, whose gap is 4.60 eV with the supercell's settings. These values leave out spin–orbit coupling, which narrows the ground state's gap by 0.05 eV. HSE06 can make a gap this wide too narrow, and both limits too hopeful. In our tests the limits were up to 0.7 eV too hopeful in main-group oxides and nitrides, and the gaps fell shortest in salts, while those of titanates and a tantalate were about right. The chemical potentials are bounded by the crystal's competing phases, calculated in our DFT code with r²SCAN at 0 K, and by O₂ at 1000 K and 1 bar, with free energies from CODATA and the NIST-JANAF tables. Any lower form of its own formula is ignored.", "p-type limit: 1.28 eV, counted from the valence-band top into the gap. With the Fermi level there, the TaO₄ vacancy (3+) and Ta on Lu (2+) cost nothing. This is in the growth that favours p-type doping most, with chemical potentials, counted from the elements at 0 K, of −8.04 eV for Lu, −8.69 eV for Ta and −1.10 eV for O, in equilibrium with O₂ gas at 1000 K and 1 bar.", "In that growth, with the Fermi level at the valence-band top, the formation energies, in the order in which the donors would pin it, are −3.83 eV for the TaO₄ vacancy (3+), −2.55 eV for Ta on Lu (2+), −2.13 eV for the O vacancy (2+), −5.52 eV for Ta on O (7+), −3.43 eV for interstitial Ta (5+), −2.64 eV for Ta on O (6+, spin 1/2), −2.13 eV for Lu on O (5+), −0.78 eV for interstitial Lu (3+), −0.54 eV for interstitial Ta (4+, spin 1/2), 0.57 eV for Lu on O (4+, spin 1/2), 0.90 eV for Ta on O (5+, spin 1), 3.51 eV for Ta on O (4+, spin 1/2), 4.32 eV for O on Ta (4+, spin 3/2), 3.88 eV for Lu on O (3+), 1.40 eV for the O vacancy (+, spin 1/2), 1.46 eV for Ta on Lu (+, spin 1/2), 3.01 eV for interstitial Lu (2+, spin 1/2), 4.70 eV for O on Ta (3+), 6.77 eV for Ta on O (3+), 5.12 eV for O on Ta (2+, spin 1/2), 7.81 eV for Lu on O (2+, spin 1/2), 10.35 eV for Ta on O (2+, spin 1/2), 7.42 eV for O on Ta (+, spin 1), 8.77 eV for O on Lu (+), 12.03 eV for Lu on O (+) and 14.22 eV for Ta on O (+). For a lower form of O on Ta (4+, spin 3/2) there is only a rough estimate from PBEsol, by which it would pin the Fermi level later. Around the TaO₄ vacancy (3+), its 8 nearest Lu (at first 3.46 to 3.80 Å away) move by 0.1 to 0.3 Å outwards, and its 4 nearest Ta (at first 3.47 to 4.00 Å away) move about 0.1 Å inwards, counted from where the ion's middle was.", "n-type limit: 0.57 eV, counted from the conduction-band bottom into the gap. With the Fermi level there, the Lu vacancy (3−) and Lu on Ta (2−) cost nothing. This is in the growth that favours n-type doping most, with chemical potentials, counted from the elements at 0 K, of −3.59 eV for Lu, 0.00 eV for Ta and −4.39 eV for O, in equilibrium with elemental Ta.", "In that growth, with the Fermi level at the conduction-band bottom, the formation energies, in the order in which the acceptors would pin it, are −1.70 eV for the Lu vacancy (3−), −1.13 eV for Lu on Ta (2−), −2.03 eV for the Ta vacancy (5−), −1.52 eV for O on Lu (5−), 0.27 eV for interstitial O (2−), 1.19 eV for O on Ta (6−, spin 1/2), 1.60 eV for the Ta vacancy (4−, spin 1/2), 1.68 eV for O on Lu (4−, spin 1/2), 3.66 eV for O on Ta (5−), 4.09 eV for O on Lu (3−), 5.99 eV for O on Ta (4−, spin 1/2), 6.91 eV for Ta on O (3−), 7.22 eV for Lu on O (3−), 8.65 eV for O on Ta (3−), 3.25 eV for Lu on Ta (−, spin 1/2), 3.46 eV for interstitial O (−, spin 1/2), 7.68 eV for O on Lu (2−, spin 1/2), 7.71 eV for Lu on O (2−, spin 1/2), 5.20 eV for Ta on O (−), 11.40 eV for O on Ta (2−, spin 1/2), 8.27 eV for Lu on O (−, spin 1), 11.36 eV for O on Lu (−) and 15.47 eV for O on Ta (−, spin 1). Where a defect costs more at a greater charge, by these energies it never takes that charge with the Fermi level in the gap. For O on Ta (7−) there is only a rough estimate from PBEsol, by which it would pin the Fermi level later. Around the Lu vacancy (3−), its 8 nearest O (at first 2.25 to 2.42 Å away) move about 0.15 Å outwards.", "O on Lu (3+) and O on Lu (2+) are left out, since each doesn't hold that charge here, and takes electrons from the valence band or from distant atoms. Ta on O (2−) is left out, since it doesn't hold that charge here, and gives electrons to the conduction band or to distant atoms. Whether a defect holds a charge was tested only in PBEsol or r²SCAN, so a state that is left out might be held with the Fermi level between r²SCAN's band edge and HSE06's. One of the runs for O on Ta (3+) gave no usable energy, so a cheaper form may have been missed. A hole or an electron in a wide orbital that is made of a band's own states is taken to move with that band's edge from r²SCAN to HSE06. The formation energies above include that change, which is 1.48 eV for O on Lu (+).", "A self-trapped electron in the perfect crystal, which isn't counted here, costs nothing with the Fermi level 0.64 eV below the conduction-band bottom, so by this method it pins the Fermi level there first.", "Another form of this crystal is 3 meV per atom lower, so this one may be unstable to a distortion that this supercell can't hold."]}, "run_times": {"this_property": ["Our DFT code, r²SCAN single point (12 atoms, 75 k-points): 8 s on 4 vCPUs (AMD EPYC).", "Our DFT code, HSE06 single point with band energies (12 atoms, 45 k-points, bands at 4 k-points): 45 s on 16 vCPUs (AMD EPYC).", "Our DFT code, r²SCAN single point with band energies (12 atoms, 147 k-points, bands at 4 k-points): 12 s on 4 vCPUs (AMD EPYC).", "Our DFT code, r²SCAN DFPT Γ-point phonons, permittivity and Born charges with their ground state (12 atoms, 75 k-points, further k-points of its own for the field's response): 20 s on 16 vCPUs (AMD EPYC).", "pydefect, finite-size charge corrections, 149 runs: 2 to 5 s each on 4 vCPUs (AMD EPYC), summing to 6.5 min.", "Its runs, timed or not, include those on the perfect crystal, and any on an element, but not those behind its hull of competing phases."]}}